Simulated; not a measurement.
{"formula": "Pu2Au3Al4Si2", "space_group": "Cmmm", "property": "orbital make-up of the electronic states", "method": {"name": "r²SCAN, with Löwdin's projections of the states", "program": "our DFT code", "known_error": "In our tests on 61 crystals, our DFT code and VASP agreed within 0.05 eV on a centre and 1 point on a share nine times in ten, but another choice of orbitals often changes a share by 10 to 60% of itself, and typically moves a centre by 0.1 eV, or by 0.3 for an early metal's d and 0.7 for a metal's p."}, "notes": ["Our DFT code projects the states on free atoms' orbitals, made orthogonal by Löwdin's method, and our own script averages over energy, so counts and shares are approximate.", "A shell's centre is the mean energy of the middle 80% of its filled states, over all its element's atoms, and its marks are the means around their 10% and 90% points. Its count includes its share of the bonds, so a formally empty shell has one too.", "Energies are from the Fermi level, and states are counted down to −12 eV, or −17 for Pu 6d, Al 3p and Si 3p. A shell may have gaps between its marks, so its centre is a mean and needn't be a level. Weight in a distant band can pull a mark far out, and the centre too.", "In reality the 5f states of Pu are much changed by spin–orbit coupling and by correlation, which are left out, so their figures are only a rough guide.", "Densities of states are of both spins, and are converged to about 5%, except beside narrow peaks and in dips. Those at the Fermi level are averaged over about 0.1 eV, so beside a steep edge they take in its tail.", "The rest of the states lies in shells that aren't named, such as most elements' outer s, or in no orbital, as between the atoms. Most metals' empty p shells aren't projected on, so their neighbours' counts and shares take in part of that weight.", "The d shell of Pu is wide enough to take in part of the neighbours' states, so its weight in the filled states and at the Fermi level can be too high.", "These states are calculated without spin–orbit coupling, which would split Au 5d.", "The remaining notes are on the crystal's structure and ground state.", "A partly filled 5f shell has several states in r²SCAN, and a calculation can end in one that is up to 0.1 eV per atom above the lowest, with another gap and another ranking of the magnetic orders. In our tests, r²SCAN's volumes for metals with moments on plutonium ran from 6% too small to 10% too large.", "The ground state's moments on plutonium are the spins alone, without the orbital moments that spin–orbit coupling brings. The real moments on plutonium, and their order, may be quite different, and in many such metals they vanish.", "DFT can miss strong correlation in the 5f bands of plutonium, so the real states at the Fermi level may be quite different.", "r²SCAN can give a metal moments that are too large, or that the real one lacks, and can choose the wrong order."], "caution": "The crystal's structure or ground state is in some doubt; see the notes after the results.", "values": {"filled_shells": {"Pu 6d": {"electrons_per_atom": 2.5, "centre_eV": -3.08, "lower_mark_eV": -8.5, "upper_mark_eV": -0.5}, "Pu 5f": {"electrons_per_atom": 5.4, "centre_eV": -1.12, "lower_mark_eV": -1.8, "upper_mark_eV": -0.2}, "Au 5d": {"electrons_per_atom": 9.5, "centre_eV": -6.04, "lower_mark_eV": -7.2, "upper_mark_eV": -4.7}, "Al 3p": {"electrons_per_atom": 2.2, "centre_eV": -3.74, "lower_mark_eV": -8.0, "upper_mark_eV": -0.6}, "Si 3p": {"electrons_per_atom": 2.7, "centre_eV": -3.38, "lower_mark_eV": -7.3, "upper_mark_eV": -1.0}}, "states_at_the_fermi_level_per_eV_per_atom": 0.71, "mean_states_per_eV_per_atom_in_ranges_from_the_fermi_level": {"−1.5 to 0 eV": 0.89, "−0.3 to 0 eV": 0.71, "0 to 0.3 eV": 0.93, "0 to 1.5 eV": 0.48}, "shares_at_the_fermi_level_percent": {"Pu 5f": 61, "Al 3p": 14, "Pu 6d": 12, "Si 3p": 4, "Au 5d": 3, "the rest": 6}, "states_at_the_fermi_level_per_eV_per_atom_of_its_element": {"Pu 6d": 0.46, "Pu 5f": 2.36, "Au 5d": 0.065, "Al 3p": 0.28, "Si 3p": 0.17}}, "structure": {"cell": {"a": 4.19, "b": 24.023, "c": 4.232}, "sites": [["Pu", "4i", 0, 0.1806, 0], ["Au", "2a", 0, 0, 0], ["Au", "4j", 0, 0.3761, 0.5], ["Al", "4i", 0, 0.4366, 0], ["Al", "4j", 0, 0.0624, 0.5], ["Si", "4j", 0, 0.2747, 0.5]], "relaxed_in": "r²SCAN", "starting_structure": "a guess, made by putting other elements into another crystal's structure, and relaxing or resizing it with learned potentials"}, "ground_state": {"method": "r²SCAN", "program": "our DFT code", "energy_above_hull_meV_per_atom": 0, "magnetic_order": "antiferromagnetic"}, "notes_on_the_results": {"notes": ["Within 1.5 eV of the Fermi level the density of states, per eV and atom and averaged over about 0.1 eV, is highest (1.78) at the lower end of that range. Within 1.5 eV of the Fermi level it is lowest (0.23) at +1.10 eV.", "The remaining notes are on the crystal's structure and ground state.", "In its magnetic order, a distortion shifts atoms by up to 0.02 Å, which is averaged out in the structure that is given."]}, "run_times": {"this_property": ["Our DFT code, r²SCAN single point with density of states (22 atoms, 135 k-points, 768-point k-mesh for the density of states, spin-polarised): 3.7 min on 16 vCPUs (Intel Xeon)."]}}